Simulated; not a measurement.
{"formula": "Ce3BeCrS7", "space_group": "P6_3", "property": "lattice thermal conductivity", "of": {"temperature_K": 300}, "method": {"name": "the phonons' Boltzmann equation with three-phonon, four-phonon and isotope scattering but none by spins, and wave-like tunnelling between branches, on forces from r²SCAN", "program": "The DFT code, phono3py 4.13 and FourPhonon 1.3, with our own scripts for the force constants", "known_error": "In our test of r²SCAN near 300 K on 44 crystals that are bonded in three dimensions, it lay typically 13% above single crystals' measured values and 50% above polycrystals', and one in ten was off by a factor of 2. None of those was a metal or a magnet, or held hydrogen."}, "notes": ["The crystal is taken as perfectly ordered, and any mixing of its elements on one kind of site, as in a solid solution, would usually lower the conductivity, and greatly if their masses differ widely.", "The conductivity is a mean over directions, for the perfect lattice as it is at 0 K, whether or not that survives to this temperature.", "The force constants were fitted to the forces in 58 randomly displaced supercells, without the long-range forces of Born charges, for which the crystal's gap in r²SCAN is too narrow.", "The strongest bonds set the cubic forces' share, which says little of a loosely held atom.", "The carriers' medians are weighted by the heat that each mode carries, and that of the free path needn't be the product of the other two. These medians follow whichever modes still carry the heat, so more scattering can raise them.", "Branches are counted from the lowest at each wavevector.", "The phonons' mesh has 275 wavevectors, and a listed mode's share of the heat is that of all its equivalent wavevectors together. The modes nearest Γ also stand for the longer waves that the mesh misses, so their shares, and those of the lowest frequencies, depend on the mesh.", "Tunnelling between branches is in the conductivity, and is left out of the shares of the heat and of the medians.", "An element's sites are numbered in the order in which the structure lists them.", "The heat capacity and the diffusivity too are the vibrations' alone.", "Wavevectors q are in the reciprocal axes of the conventional cell.", "The remaining notes are on the crystal's structure and ground state.", "r²SCAN leaves the 4f electron of trivalent Ce at the Fermi level, which can make an insulator a metal. A partly filled 4f shell has several states in r²SCAN, and a calculation can end in one that is up to 0.1 eV per atom above the lowest.", "Beside the open 4f shell of trivalent Ce, Eu or Yb, the gap in r²SCAN usually opens at the 4f levels, and was 4 to 8 times too narrow in our tests on five oxides.", "r²SCAN can choose the wrong magnetic order, or give one to a crystal that really has none."], "caution": "Some of these results are doubtful; see the notes after them.", "values": {"conductivity_W_per_m_K": 2.4, "conductivity_by_axis_W_per_m_K": {"a": 1.9, "b": 1.9, "c": 3.6}, "isotopically_pure_conductivity_W_per_m_K": 2.5, "conductivity_in_100_nm_grains_W_per_m_K": 1.6, "conductivity_by_axis_within_one_100_nm_grain_W_per_m_K": {"a": 1.2, "b": 1.2, "c": 2.5}, "frequency_below_which_heat_is_carried_in_100_nm_grains_cm-1": {"50%": 45, "90%": 173}, "percent_of_heat_by_the_lowest_three_branches_in_100_nm_grains": 57, "lattice_thermal_diffusivity_mm2_per_s": 1.4, "isochoric_heat_capacity_MJ_per_m3_K": 1.71, "heat_carriers": {"median_free_path_nm": 46, "median_speed_km_per_s": 2.4, "median_lifetime_ps": 18, "percent_of_heat_capacity_that_carries_half_the_heat": 0.5}, "frequency_below_which_heat_is_carried_cm-1": {"50%": 40, "90%": 150}, "percent_of_heat_by_frequency_cm-1": {"0 to 40": 50, "40 to 60": 23, "60 to 80": 6, "80 to 100": 4, "100 to 120": 5, "120 to 140": 3, "140 to 160": 3, "160 to 180": 3, "over 180": 5}, "percent_of_heat_by_branch": {"1": 24, "2": 23, "3": 24, "4": 2, "5": 1, "6": 1, "7 to 72": 24}, "modes_that_carry_the_most_heat": [{"branch": 3, "at": "q = (1/5, 0, 1/11)", "equivalent_wavevectors": 12, "frequency_cm-1": 42, "speed_km_per_s": 4.0, "lifetime_ps": 18, "percent_of_heat": 7.3}, {"branch": 3, "at": "q = (0, 0, 1/11)", "equivalent_wavevectors": 2, "frequency_cm-1": 23, "speed_km_per_s": 4.5, "lifetime_ps": 96, "percent_of_heat": 6.3}, {"branch": 3, "at": "q = (1/5, 0, 0)", "equivalent_wavevectors": 6, "frequency_cm-1": 35, "speed_km_per_s": 4.1, "lifetime_ps": 23, "percent_of_heat": 5.8}, {"branch": 1, "at": "q = (1/5, 0, 1/11)", "equivalent_wavevectors": 12, "frequency_cm-1": 22, "speed_km_per_s": 2.4, "lifetime_ps": 41, "percent_of_heat": 5.7}, {"branch": 2, "at": "q = (1/5, 0, 1/11)", "equivalent_wavevectors": 12, "frequency_cm-1": 26, "speed_km_per_s": 2.6, "lifetime_ps": 31, "percent_of_heat": 5.3}, {"branch": 2, "at": "q = (1/5, 0, 0)", "equivalent_wavevectors": 6, "frequency_cm-1": 22, "speed_km_per_s": 2.6, "lifetime_ps": 44, "percent_of_heat": 4.8}, {"branch": 1, "at": "q = (1/5, 0, 0)", "equivalent_wavevectors": 6, "frequency_cm-1": 21, "speed_km_per_s": 2.7, "lifetime_ps": 35, "percent_of_heat": 3.9}, {"branch": 1, "at": "q = (1/5, 0, 2/11)", "equivalent_wavevectors": 12, "frequency_cm-1": 31, "speed_km_per_s": 2.3, "lifetime_ps": 26, "percent_of_heat": 2.7}], "heat_capacity_weighted_anharmonic_linewidth_percent_of_frequency": 1.6, "cubic_forces_at_classical_thermal_displacements_percent_of_harmonic": 19, "four_phonon_percent_of_heat_carrying_phonons_scattering": 5, "tunnelling_percent_of_conductivity": 8}, "structure": {"cell": {"a": 10.032, "c": 5.989}, "sites": [["Ce", "6c", 0.1442, 0.3905, 0], ["Be", "2b", "1/3", "2/3", 0.4126], ["Cr", "2a", 0, 0, 0.309], ["S", "2b", "1/3", "2/3", 0.7639], ["S", "6c", 0.0829, 0.2185, 0.5622], ["S", "6c", 0.1093, 0.5889, 0.2836]], "relaxed_in": "r²SCAN", "starting_structure": "a calculated one from the Materials Project"}, "ground_state": {"method": "r²SCAN", "program": "dft", "energy_above_hull_meV_per_atom": 23, "magnetic_order": "ferrimagnetic", "kind_of_order_is_decided_in_this_method": false}, "notes_on_the_results": {"notes": ["The forces are those of the ferrimagnetic state that was calculated, at 0 K. Its spins then have less symmetry than the crystal, so the fit averages the force constants over their domains, and misses the harmonic forces by 2.9%. Heat that the spins carry is left out, and so is their scattering of phonons. That scattering would lower the lattice's part, above all where the spins are disordered. In our test at 300 K, MnF₂, MnO and MnTe, and NiO and Fe₂O₃ with a U, came out at 0.7 to 1.4 times their measured conductivities, but Cr₂O₃ at 3.4 times.", "The conductivity would be 5% higher without four-phonon scattering, and unchanged in the relaxation-time approximation.", "Our own correction for the longest sound waves, which phono3py's mesh samples poorly, gives 15% of the conductivity.", "The grains' walls are taken to scatter every phonon. The conductivity in grains includes 0.19 W/(m K) of tunnelling, which was calculated again with the walls' scattering added to the modes' widths. The values by axis within one grain include tunnelling.", "Tunnelling isn't calculated again for the mean values without four-phonon scattering and with one isotope of each element, but is held at 0.19 W/(m K).", "By the fitted force constants, the lowest optical mode at Γ is 58 cm⁻¹, moving the atoms mostly perpendicular to c, with 82% of its kinetic energy on Ce and 16% on S; and the lowest mode of the waves that double the cell, at M, is 44 cm⁻¹, moving the atoms mostly perpendicular to c, with 79% of its kinetic energy on Ce and 20% on S (12% on S3). A mode can be low because its atoms are heavy, so these shares needn't show which atom is held most loosely.", "The fitted force constants give no imaginary phonon.", "Its stability wasn't tested further by a spectrum from frozen waves.", "The remaining notes are on the crystal's structure and ground state.", "The magnetic order is undecided, since the lowest states are too close to rank with confidence.", "In its magnetic order, a distortion shifts atoms by up to 0.01 Å, which is averaged out in the structure that is given."]}, "run_times": {"this_property": ["Drawing of randomly displaced supercells: 2 s on 4 vCPUs (Intel Xeon).", "r²SCAN single point, 62 runs (spin-polarised): from 4.1 min (72 atoms, 16 k-points) to 43 min (96 atoms, 16 k-points) on 16 vCPUs (Intel Xeon), summing to 17 h.", "phono3py and FourPhonon, phonon Boltzmann transport with three-phonon scattering and randomly sampled four-phonon processes, after a fit of force constants to given forces (24 atoms, 275 three-phonon q-points): 4.9 min on 16 vCPUs (Intel Xeon).", "Together these used 269 vCPU-hours."]}}